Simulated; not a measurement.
{"formula": "MgF2", "space_group": "P4_2/mnm", "property": "an insulator's gap by self-consistent GW, with excitons in the screening", "method": {"name": "QSGW with the vertex, starting from the crystal as relaxed in r²SCAN", "program": "VASP 6.6.1; our DFT code", "as_run": ["QSGW with the vertex, by VASP on top of our DFT code's G₀W₀, on the structure that r²SCAN relaxed in our DFT code, without spin–orbit coupling or phonons. Starting from HSE06, the levels and orbitals are iterated in both G and the screening, first plainly and then with the attraction between electrons and holes in the screening."], "by_quantity": ["band gap, least direct gap: QSGW with the vertex"], "in_general": "Quasiparticle self-consistent GW, with a vertex that adds the attraction between electrons and holes to its screening, and so removes most of plain QSGW's excess. A like method missed measured gaps by 0.3 eV on average over 101 crystals (Großmann and colleagues, 2025). Spin–orbit coupling and phonons, which both narrow gaps, are left out. Our DFT code calculates the first step and VASP the further cycles. Our own scripts extrapolate the first step in plane waves and k-points, add the cycles' change, corrected for their coarse mesh, and interpolate onto denser bands.", "caveats": ["The vertex's step is from 16 k-points, with 16 filled bands and 39 empty ones. The numerical error is about ±0.32 eV, its largest part from the vertex's bands and cycles."]}, "notes": ["QSGW with the vertex, by VASP on top of our DFT code's G₀W₀, on the structure that r²SCAN relaxed in our DFT code, without spin–orbit coupling or phonons. Starting from HSE06, the levels and orbitals are iterated in both G and the screening, first plainly and then with the attraction between electrons and holes in the screening.", "The attraction between electrons and holes makes the electrons screen more strongly, and that is what narrows the gap."], "values": {"band_gap_by_QSGW_with_the_vertex_in_eV": 13.75, "least_direct_gap_by_QSGW_with_the_vertex_in_eV": 13.75}, "structure": {"cell": {"a": 4.622, "c": 3.047}, "sites": [["Mg", "2a", 0, 0, 0], ["F", "4f", 0.3029, 0.3029, 0]], "relaxed_in": "r²SCAN", "starting_structure": "a measured one from the Crystallography Open Database"}, "notes_on_the_results": {"notes": ["Band gap by QSGW with the vertex: 13.75 eV, direct, at Γ.", "Between the two edge states HSE06 gives a gap of 9.47 eV, one step of GW from it gives 13.10, QSGW gives 14.87 and QSGW with the vertex gives 13.75."], "on_the_method": {"uncertainty_of_the_calculation": {"band gap": "0.32 eV"}}}, "run_times": {"this_calculation": ["Our DFT code, G₀W₀@HSE06 quasiparticle energies with their ground state, 2 runs (6 atoms, 172 bands, 100 eV screening cutoff): 93 s (64 k-points) and 3.4 min (128 k-points) on 4 vCPUs (Intel Xeon).", "Our DFT code, G₀W₀@r²SCAN quasiparticle energies with their ground state, 4 runs (6 atoms, 12 k-points): from 5 s (172 bands, 100 eV screening cutoff) to 7.4 min (1,206 bands, 400 eV screening cutoff) on 4 vCPUs (Intel Xeon), summing to 9.6 min.", "Our DFT code, r²SCAN single point with band energies, 2 runs (6 atoms, 128 k-points): 2 s (bands at 24 k-points) and 2 s (bands at 2 k-points) on 4 vCPUs (Intel Xeon)."]}}